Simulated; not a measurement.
{"formula": "PrCo2P2", "space_group": "I4/mmm", "property": "surface energy and work function", "of": {"face": "(1 0 1)", "termination": "P, with Co at 0.38 Å beneath it as cut"}, "method": {"name": "r²SCAN on a slab", "program": "our DFT code", "known_error": "In our r²SCAN tests on four faces of Fe and Ni, work functions were 0.25 to 1.0 eV too low, and Fe's mean surface energy matched measurement; other magnets' are untested."}, "notes": ["The slab was started in the crystal's magnetic order, and no other was tried at the face.", "The surface stress is rough: in our test on one face of a metal, it went from 0.8 to 1.9 N/m with the mesh and the thickness.", "The moments are sizes, for each element's outermost atoms, however deep those lie. Each is within a sphere whose radius is about 0.4 of its atom's shortest bond, so a change in that bond at the face changes the value by that alone.", "The slab is bare and stoichiometric. A learned potential (PET-OMat) chose its cut and starting positions, from which r²SCAN relaxed it. A reconstruction may have been missed, and no other thickness was tried.", "The remaining notes are on the crystal's structure and ground state.", "Pr is calculated as trivalent, with its 4f electrons held in the core, so their moment and levels are left out. Its PAW file is pslibrary's, regenerated with an added f projector that was set by agreement with VASP.", "r²SCAN puts the magnetic metals Cr, Fe and Co too low in energy beside many of their compounds, so one that has been made can seem unstable, most of all where that element is among its competing phases.", "r²SCAN can give a metal moments that are too large, or that the real one lacks, and can choose the wrong order."], "caution": "Some of these results are doubtful; see the notes after them.", "structure": {"cell": {"a": 3.849, "c": 10.407}, "sites": [["Pr", "2a", 0, 0, 0], ["Co", "4d", 0, 0.5, 0.25], ["P", "4e", 0, 0, 0.3545]], "relaxed_in": "r²SCAN", "starting_structure": "a calculated one from the Materials Project", "slab": {"atoms": 15, "thickness_A": 10.8, "surface_cell": {"a": 3.85, "b": 5.87, "gamma": 109.1}}}, "values": {"surface_energy_J_per_m2": 1.45, "work_function_eV": 4.67, "tensile_surface_stress_averaged_over_directions_N_per_m": 2.2, "outer_atoms_move_out_from_slab_middle_A": {"P": 0.0}, "moment_within_spheres_of_topmost_atoms_μB": {"Co": 0.14}, "their_moment_within_spheres_in_the_crystal_μB": {"Co": 0.84}}, "ground_state": {"method": "r²SCAN", "program": "our DFT code", "energy_above_hull_meV_per_atom": 1, "magnetic_order_without_4f_moments": "ferromagnetic"}, "notes_on_the_results": {"notes": ["Those differ slightly, which adds to the error of any difference between the runs, and can by itself fail a check.", "The cut breaks 18.7 Pr–P (3.11 Å), 9.4 Co–Co (2.72 Å), 9.4 Co–P (2.21 Å), 9.4 Pr–Co (3.24 Å) and 4.7 Pr–Pr (3.85 Å) bonds per nm², for the two new faces together.", "The remaining notes are on the crystal's structure and ground state.", "Learned potentials relaxed some other structures of this formula and put them higher, and DFT didn't calculate them, so one may still be lower."]}, "run_times": {"this_property": ["The learned potential PET-OMat, first guess at the structure, which DFT may not use (5 atoms): 8 s on 4 vCPUs (AMD EPYC).", "The learned potential PET-OMat, screening and relaxations of candidate slabs, 3 runs (at most 96 atoms): from 26 s (1 face) to 85 s (12 faces) on 16 vCPUs, summing to 2.6 min.", "Our DFT code, r²SCAN relaxation in a fixed cell, 3 runs (spin-polarised, cell with vacuum): from 19 s (10 atoms, 100 k-points, 4 steps) to 57 s (20 atoms, 50 k-points, 6 steps) on 16 vCPUs (AMD EPYC), summing to 2.0 min.", "Our DFT code, r²SCAN single point, 8 runs (spin-polarised): from 17 s (10 atoms, 225 k-points, cell with vacuum) to 70 s (20 atoms, 105 k-points, cell with vacuum) on 16 vCPUs (AMD EPYC), summing to 6.1 min.", "Our DFT code, r²SCAN relaxation in a fixed cell (20 atoms, 50 k-points, spin-polarised, cell with vacuum, 8 steps): 13 min on 16 vCPUs (AMD EPYC).", "Together these used 6.4 vCPU-hours.", "These runs were for 4 cuts of its faces together."]}}